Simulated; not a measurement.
{"formula": "V8C7", "space_group": "P4_332", "property": "phonon spectrum", "method": {"name": "harmonic phonons by finite displacements in r²SCAN", "program": "The DFT code for the forces and phonopy 4.13 for the interpolation, with our own scripts for the force constants and sums", "known_error": "In our tests on crystals that r²SCAN makes metals without moments, the entropy at 298 K was typically 2% from the measured one and at worst 13% too low (13 crystals), the highest optical frequency at Γ, without any longitudinal shift, typically 4% and at worst 14% (14), and the zone's boundary wasn't tested."}, "notes": ["The force constants are from frozen waves at 4 distinct wavevectors, on a superlattice that is at least 16 Å across.", "The k-mesh stands for a supercell 47 Å across, and not the 48 or more that we aim at in a metal, to keep within our limits on one calculation's memory and time.", "The electrons are smeared by 0.15 eV, which weakens any anomaly that comes from the Fermi surface.", "The sums over the modes are given whether or not the crystal survives to each temperature, and leave out anharmonicity, thermal expansion and the electrons' part.", "The k-points can move a metal's low modes far: in our tests a denser mesh raised one by half in one metal, and made a large imaginary one real in another.", "An instability that the Fermi surface causes between the calculated wavevectors could be missed, as could a weak one to a uniform strain.", "The Debye temperature is that of a Debye spectrum with the same mean frequency, and can lie far from the usual one, which rests on the sound waves.", "The dispersion's lines are in the reciprocal axes of the conventional cell, and run from Γ up to the wave that doubles the primitive cell. A point with * is interpolated, which is least sure for the lowest branches, and can make a real mode imaginary. Only the lowest and the highest modes are listed, and … stands for the rest."], "structure": {"cell": {"a": 8.3}, "sites": [["V", "8c", 0.3783, 0.3783, 0.3783], ["V", "24e", 0.1051, 0.1312, 0.8779], ["C", "4a", 0.125, 0.125, 0.125], ["C", "12d", 0.125, 0.3742, 0.8758], ["C", "12d", 0.125, 0.6293, 0.6207]], "relaxed_in": "r²SCAN", "starting_structure": "a calculated one from the Materials Project"}, "values": {"has_imaginary_modes": false, "highest_frequency_cm-1": 816, "optical_frequencies_at_gamma_cm-1": [184, 184, 191, 191, 191, 192, 198, 198, 198, 198, 217, 217, 218, 218, 218, 221, 221, 221, 226, 226, 226, 226, 226, 242, 243, 243, 243, 244, 244, 244, 250, 250, 263, 263, 263, 270, 270, 270, 270, 270, 279, 279, 279, 279, 279, 279, 281, 287, 289, 289, 289, 297, 297, 297, 307, 307, 307, 313, 313, 313, 317, 317, 317, 321, 321, 321, 322, 322, 322, 328, 328, 334, 334, 334, 334, 334, 334, 338, 340, 344, 344, 357, 357, 357, 366, 366, 366, 367, 367, 377, 379, 379, 379, 549, 549, 549, 551, 551, 551, 556, 556, 556, 562, 562, 564, 567, 567, 567, 570, 570, 570, 570, 570, 576, 576, 576, 579, 587, 587, 587, 593, 593, 593, 593, 593, 593, 595, 595, 610, 616, 616, 629, 629, 629, 638, 638, 638, 654, 654, 654, 665, 665, 665, 672, 672, 672, 673, 673, 677, 677, 677, 696, 702, 702, 704, 718, 718, 718, 718, 718, 718, 719, 725, 725, 725, 807, 807, 807, 807, 807, 807, 808, 808, 810, 810, 810, 811], "frequencies_at_zone_boundary_cm-1": {"X": [109, 109, 109, 109, 167, 167, 186, 186, 198, 198, 200, 200, 205, 205, 214, 214, 225, 225, 228, 228, 229, 229, 237, 237, 237, 237, 241, 241, 243, 243, 246, 246, 252, 252, 255, 255, 255, 255, 266, 266, 267, 267, 272, 272, 274, 274, 277, 277, 284, 284, 288, 288, 295, 295, 300, 300, 301, 301, 302, 302, 307, 307, 311, 311, 313, 313, 324, 324, 328, 328, 329, 329, 332, 332, 334, 334, 339, 339, 341, 341, 347, 347, 348, 348, 353, 353, 356, 356, 357, 357, 365, 365, 376, 376, 379, 379, 547, 547, 548, 548, 554, 554, 554, 554, 563, 563, 564, 564, 566, 566, 570, 570, 575, 575, 576, 576, 580, 580, 581, 581, 589, 589, 592, 592, 601, 601, 601, 601, 604, 604, 609, 609, 620, 620, 626, 626, 630, 630, 643, 643, 651, 651, 662, 662, 664, 664, 667, 667, 669, 669, 673, 673, 679, 679, 684, 684, 706, 706, 706, 706, 710, 710, 711, 711, 714, 714, 716, 716, 806, 806, 806, 806, 808, 808, 808, 808, 810, 810, 812, 812], "M": [144, 144, 146, 146, 153, 153, 154, 154, 196, 196, 199, 199, 202, 202, 219, 219, 219, 219, 224, 224, 236, 236, 237, 237, 238, 238, 238, 238, 249, 249, 252, 252, 256, 256, 258, 258, 263, 263, 271, 271, 273, 273, 276, 276, 278, 278, 281, 281, 284, 284, 284, 284, 291, 291, 292, 292, 296, 296, 299, 299, 306, 306, 309, 309, 310, 310, 322, 322, 328, 328, 332, 332, 335, 335, 336, 336, 339, 339, 342, 342, 352, 352, 354, 354, 355, 355, 357, 357, 359, 359, 364, 364, 364, 364, 368, 368, 543, 543, 550, 550, 552, 552, 555, 555, 562, 562, 563, 563, 564, 564, 575, 575, 578, 578, 580, 580, 586, 586, 588, 588, 597, 597, 597, 597, 605, 605, 610, 610, 611, 611, 617, 617, 619, 619, 631, 631, 634, 634, 637, 637, 655, 655, 661, 661, 661, 661, 665, 665, 669, 669, 672, 672, 679, 679, 682, 682, 696, 696, 697, 697, 702, 702, 704, 704, 705, 705, 706, 706, 800, 800, 802, 802, 806, 806, 807, 807, 813, 813, 816, 816], "R": [159, 159, 159, 159, 162, 162, 162, 162, 191, 191, 191, 191, 191, 191, 191, 191, 216, 216, 216, 216, 246, 246, 246, 246, 253, 253, 253, 253, 259, 259, 259, 259, 261, 261, 261, 261, 265, 265, 265, 265, 271, 271, 271, 271, 286, 286, 286, 286, 286, 286, 286, 286, 290, 290, 290, 290, 297, 297, 297, 297, 311, 311, 311, 311, 312, 312, 312, 312, 329, 329, 329, 329, 334, 334, 334, 334, 342, 342, 342, 342, 344, 344, 344, 344, 357, 357, 357, 357, 359, 359, 359, 359, 364, 364, 364, 364, 543, 543, 543, 543, 544, 544, 544, 544, 563, 563, 563, 563, 575, 575, 575, 575, 584, 584, 584, 584, 595, 595, 595, 595, 601, 601, 601, 601, 612, 612, 612, 612, 617, 617, 617, 617, 632, 632, 632, 632, 638, 638, 638, 638, 660, 660, 660, 660, 663, 663, 663, 663, 675, 675, 675, 675, 680, 680, 680, 680, 682, 682, 682, 682, 692, 692, 692, 692, 695, 695, 695, 695, 794, 794, 794, 794, 809, 809, 809, 809, 814, 814, 814, 814]}, "dispersion_cm-1": {"(ζ, 0, 0)": {"ζ = 0": [0, 0, 0, 184, 184, 191, 191, 191, 192, 198, 198, 198, 198, 217, 217, 218, 218, 218, 221, 221, 221, 226, 226, 226, 226, 226, 242, 243, 243, 243, 244, 244, 244, 250, 250, "…", 807, 807, 807, 807, 807, 807, 808, 808, 810, 810, 810, 811], "ζ = 1/4*": [55, 56, 93, 156, 157, 189, 190, 190, 190, 199, 201, 203, 206, 212, 212, "…", 808, 808, 810, 811, 812], "ζ = 1/2": [109, 109, 109, 109, 167, 167, 186, 186, 198, 198, 200, 200, 205, 205, 214, 214, 225, 225, 228, 228, 229, 229, 237, 237, 237, 237, 241, 241, 243, 243, "…", 806, 806, 808, 808, 808, 808, 810, 810, 812, 812]}, "(ζ, ζ, 0)": {"ζ = 0": [0, 0, 0, 184, 184, 191, 191, 191, 192, 198, 198, 198, 198, 217, 217, 218, 218, 218, 221, 221, 221, 226, 226, 226, 226, 226, 242, 243, 243, 243, 244, 244, 244, 250, 250, "…", 807, 807, 807, 807, 807, 807, 808, 808, 810, 810, 810, 811], "ζ = 1/4*": [78, 85, 125, 161, 163, 163, 166, 188, 193, 197, 202, 203, 205, 207, 213, "…", 808, 808, 811, 811, 813, 814], "ζ = 1/2": [144, 144, 146, 146, 153, 153, 154, 154, 196, 196, 199, 199, 202, 202, 219, 219, 219, 219, 224, 224, 236, 236, 237, 237, 238, 238, 238, 238, 249, 249, "…", 802, 802, 806, 806, 807, 807, 813, 813, 816, 816]}, "(ζ, ζ, ζ)": {"ζ = 0": [0, 0, 0, 184, 184, 191, 191, 191, 192, 198, 198, 198, 198, 217, 217, 218, 218, 218, 221, 221, 221, 226, 226, 226, 226, 226, 242, 243, 243, 243, 244, 244, 244, 250, 250, "…", 807, 807, 807, 807, 807, 807, 808, 808, 810, 810, 810, 811], "ζ = 1/4*": [100, 100, 148, 164, 165, 167, 170, 172, 172, 194, 197, 200, 207, 208, 208, "…", 809, 809, 811, 811, 813, 814], "ζ = 1/2": [159, 159, 159, 159, 162, 162, 162, 162, 191, 191, 191, 191, 191, 191, 191, 191, 216, 216, 216, 216, 246, 246, 246, 246, 253, 253, 253, 253, 259, 259, 259, 259, 261, 261, 261, 261, 265, 265, 265, 265, 271, 271, 271, 271, 286, 286, 286, 286, 286, 286, 286, 286, 290, 290, 290, 290, 297, 297, 297, 297, "…", 692, 692, 692, 692, 695, 695, 695, 695, 794, 794, 794, 794, 809, 809, 809, 809, 814, 814, 814, 814]}}, "density_of_states": {"bin_width_cm-1": 50, "percent_of_modes": [0, 0, 1, 4, 11, 15, 14, 7, 0, 0, 2, 14, 8, 10, 5, 1, 6]}, "mean_frequency_cm-1": 452, "mean_frequency_by_element_cm-1": {"V": 294, "C": 632}, "debye_temperature_of_the_mean_frequency_K": 867, "widest_gap_cm-1": 163, "branch_groups": [{"branches": 96, "range_cm-1": [0, 379], "kinetic_energy_percent": {"V": 96}}, {"branches": 44, "range_cm-1": [542, 643], "kinetic_energy_percent": {"C": 94}}, {"branches": 28, "range_cm-1": [651, 725], "kinetic_energy_percent": {"C": 97}}, {"branches": 12, "range_cm-1": [794, 816], "kinetic_energy_percent": {"C": 94}}], "zero_point_energy_meV_per_atom": 84.0, "vibrational_free_energy_meV_per_atom": {"50 K": 84, "100 K": 84, "200 K": 79, "298 K": 69, "600 K": 4, "1000 K": -134}, "vibrational_entropy_J_per_K_mol_atoms": {"50 K": 0.2, "100 K": 1.7, "200 K": 7.3, "298 K": 13.1, "600 K": 27.1, "1000 K": 39.0}, "isochoric_heat_capacity_J_per_K_mol_atoms": {"50 K": 0.7, "100 K": 4.5, "200 K": 12.1, "298 K": 16.9, "600 K": 22.3, "1000 K": 23.9}, "isochoric_specific_heat_at_298_K_J_per_g_K": 0.515, "mean_on_site_force_constant_N_per_m": {"V": 287, "C": 293}, "rms_displacement_along_one_axis_at_298_K_Å": {"V": 0.05, "C": 0.056}, "rms_displacement_along_one_axis_at_0_K_Å": {"V": 0.035, "C": 0.049}}, "ground_state": {"method": "r²SCAN", "program": "dft", "energy_above_hull_meV_per_atom": 3, "magnetic_order": "none"}, "notes_on_the_results": {"notes": ["The zone's boundary is listed only where a wave doubles the cell. The softest mode there has 84% of its kinetic energy on V and 16% on C, and moves the atoms mostly across the wavevector."]}, "run_times": {"this_property": ["r²SCAN single point, 74 runs: from 73 s (60 atoms, 128 k-points) to 24 min (120 atoms, 64 k-points) on 16 vCPUs (AMD EPYC), summing to 14 h.", "phonopy, phonon spectrum and thermal properties from given force constants (60 atoms): 3 s on 4 vCPUs (Intel Xeon).", "phonopy, phonon density of states from given force constants (60 atoms): 2 s on 4 vCPUs (Intel Xeon).", "phonopy, phonon dispersion from given force constants (60 atoms): 2 s on 4 vCPUs (Intel Xeon).", "Together these used 223 vCPU-hours."]}}